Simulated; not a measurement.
{"formula": "Ta5Si3", "space_group": "I4/mcm", "property": "dilute substitutional solute", "of": {"solute": "B", "on_the_site_of": "Si"}, "method": {"name": "r²SCAN supercell, relaxed in a fixed cell and corrected for its strain", "program": "dft", "known_error": "In pure non-magnetic metals, plain r²SCAN missed 22 measured heats of solution by 0.13 eV on average and up to 0.5, 32 changes of volume by 0.6 Å³ and up to 3.8, with transition metals' the worst, and 18 bindings with a vacancy by 0.07 eV and up to 0.2, and all three heats at saturation were 0.3 to 0.7 eV too high; no compound was checked."}, "notes": ["One atom of B took the place of one of Si in a supercell of 80 atoms that repeats every 11.9 Å, and the atoms were relaxed in the fixed cell. Each of two unlike sites was calculated.", "No site between the atoms was calculated, and B usually prefers one in a metal. Each relaxation kept its starting symmetry, so a lower form with less would have been missed. Zero-point motion and the entropy of vibrations are left out.", "An element's sites are numbered in the order in which the structure lists them.", "The values leave out spin–orbit coupling."], "caution": "The crystal's structure or ground state is in some doubt; see the notes after the results.", "values": {"replaces": "Si", "site": ["Si", "8h", 0.3704, 0.8704, 0], "heat_of_solution_from_its_element_eV": -1.67, "chemical_potential_of_the_replaced_atom_for_that_heat_from_its_element_eV": -1.54, "heat_of_solution_at_saturation_eV": 0.15, "change_of_volume_Å3_per_solute_atom": -7.2}, "structure": {"cell": {"a": 6.528, "c": 11.855}, "sites": [["Ta", "4c", 0, 0, 0], ["Ta", "16l", 0.1651, 0.6651, 0.1499], ["Si", "4a", 0, 0, 0.25], ["Si", "8h", 0.3704, 0.8704, 0]], "relaxed_in": "r²SCAN", "starting_structure": "a measured one from the Crystallography Open Database"}, "ground_state": {"method": "r²SCAN", "program": "dft", "energy_above_hull_meV_per_atom": 0, "magnetic_order": "none"}, "notes_on_the_results": {"notes": ["Its heat of solution on Si2 is −1.67 eV, counted from α-rhombohedral B (space group R-3m), so dissolving it gives off heat. That is for the growth of the host that favours the solute most, with a chemical potential, counted from the element at 0 K, of −1.54 eV for Si, in equilibrium with solid Ta₂Si from the Materials Project. It would be −0.09 eV on Si1. At saturation the heat on Si2 is 0.15 eV, with chemical potentials, counted from the elements at 0 K, of −1.32 eV for B and −1.04 eV for Si, in equilibrium with solid Ta₅SiB₂ (structure by analogy). That heat depends on how stable solid Ta₅SiB₂ really is, for which only a predicted structure was used. The higher that is, the less dissolves there. The other elements' sites weren't calculated, and may be cheaper.", "Relaxing moves the nearest atoms: 1 Si by 0.09 Å inwards; 8 Ta by 0.07 Å inwards on average. By the cell's stress and the host's bulk modulus, each atom of B would shrink the crystal by 7.2 Å³, or 45% of a mean atom's volume. For the fixed cell's strain, 0.02 eV has been taken off its energy there. No moment was put on the solute.", "The remaining notes are on the crystal's structure and ground state.", "Learned potentials relaxed some other structures of this formula and put them higher, and DFT didn't calculate them, so one may still be lower."]}, "run_times": {"this_property": ["Choice of a supercell: 4 s on 16 vCPUs (AMD EPYC).", "r²SCAN single point, 7 runs: from 13 s (16 atoms, 540 k-points) to 4.2 min (80 atoms, 108 k-points) on 16 vCPUs (AMD EPYC), summing to 12 min.", "r²SCAN relaxation in a fixed cell, 4 runs (80 atoms, 3×3×3 k-mesh): from 62 s (4 steps) to 2.3 min (5 steps) on 16 vCPUs (AMD EPYC), summing to 6.3 min.", "Together these used 5.0 vCPU-hours.", "Its runs, timed or not, include those on the perfect crystal, but not any shared ones behind its elements' energies and its competing phases."]}}